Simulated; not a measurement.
{"formula": "Ti5Co6Cu", "space_group": "Immm", "property": "magnetic ground state among collinear orders", "method": {"name": "r²SCAN", "program": "dft", "known_error": "On metals of V to Ni other than oxides and halides in our tests, it told rightly whether a magnet has a net moment or is an antiferromagnet in 82 of 96, made strong magnets' net moments 14% too large on average, and gave moments to 13 of 22 that have no magnetic order. Its competing phases and elements may have used any of our builds. Put on one zero, their energies agreed within 0.13 meV per atom in nine of ten, but about one magnetic run in fifty ended in another state."}, "notes": ["The moments are spins alone, and a site's is that within a sphere whose radius is about 0.4 of its atom's shortest bond.", "A label such as Ti1 counts that element's sites, in the structure's order.", "The polarisation is averaged over about 0.1 eV.", "Moments that are too large can reverse the polarisation's sign, as they do in iron.", "r²SCAN puts the magnetic metals Cr, Fe and Co too low in energy beside many of their compounds, so one that has been made can seem unstable, most of all where that element is among its competing phases.", "In our tests r²SCAN made most magnetic metals' net moments too large, a few by over half. A weak moment can be several times too large, and even a large one may not be real."], "caution": "Some of these results are doubtful; see the notes after them.", "values": {"magnetic_order": "ferromagnetic", "kind_of_order_is_decided_in_this_method": true, "net_moment_μB_per_formula_unit": 3.12, "magnetisation_T": 0.24, "site_moments_μB": {"Ti1": -0.35, "Ti2": -0.43, "Ti3": -0.36, "Co1": 1.09, "Co2": 1.18, "Cu": -0.15}, "spin_polarisation_at_fermi_level_percent": 80, "list_of_orders": [{"order": "parallel spins", "energy_meV_per_magnetic_atom": 0}, {"order": "spins opposed in none of the Co1–Co1 pairs at 2.78 Å, half of the Co2–Co2 pairs at 2.87 Å, none at 2.89 Å and 2/3 of the Co1–Co2 pairs at 4.11 Å (0.1 μB on Ti)", "energy_meV_per_magnetic_atom": 40}, {"order": "spins opposed in all of the Co1–Ti2 pairs at 2.49 Å, none of the Co2–Ti2 pairs at 2.61 Å, none of the Co1–Co1 pairs at 2.78 Å, all of the Co2–Co2 pairs at 2.87 Å, none at 2.89 Å and 1/3 of the Co1–Co2 pairs at 4.11 Å (0.3 μB on Ti)", "energy_meV_per_magnetic_atom": 42}]}, "structure": {"cell": {"a": 4.149, "b": 5.932, "c": 12.455}, "sites": [["Ti", "2a", 0, 0, 0], ["Ti", "4i", 0, 0, 0.3451], ["Ti", "4j", 0.5, 0, 0.1695], ["Co", "4h", 0, 0.2654, 0.5], ["Co", "8l", 0, 0.2432, 0.1705], ["Cu", "2d", 0.5, 0, 0.5]], "relaxed_in": "r²SCAN", "starting_structure": "a calculated one from the Alexandria database"}, "ground_state": {"method": "r²SCAN", "program": "dft", "energy_above_hull_meV_per_atom": 25}, "notes_on_the_results": {"notes": ["By their coarse meshes of k-points, the list's energies can be several meV off.", "The opposed moments on Ti are too small to count in the order's name, and over 0.5 μB they would make it ferrimagnetic.", "This is the lowest state found from 23 collinear starts. The list's distances and energies, per Co, are from rougher runs with fewer k-points, on the structure relaxed from parallel spins. With the two compared states relaxed and with the full k-points, the best other state lies 28 meV per Co higher. The list leaves out further states, from +51 up.", "The best other state, which lay at +40 meV per Co in the rougher runs, has relaxed into a structure that differs from the ground state's by a strain of up to 2.3%. A start with parallel spins that is relaxed from there reaches no clearly lower form."]}}